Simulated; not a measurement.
{"pair": "Xe–Pt", "atomic_numbers": [54, 78], "series": ["Short-range repulsion between Xe and another atom", "Short-range repulsion between Pt and another atom"], "about": "The energy of two neutral atoms as they're pushed together, over that of the separate atoms in the same method. It sets how an ion scatters and slows in plasma etching, sputtering and implantation. Each value is that of the lowest electronic state found with the nuclei at rest. A real collision can be too fast to stay in that state, and can eject electrons, and in a solid the neighbours change the last few eV.", "method": "All-electron calculations in PySCF, spin-unrestricted, with scalar relativity (spin-free X2C), Gaussian nuclei, density fitting and no spin–orbit coupling. The basis is Dyall's uncontracted all-electron triple-zeta one, to which we added even-tempered diffuse functions, and d and f functions in its gaps. It has no counterpoise correction. Of the functionals, r²SCAN is the main one, and only ωB97M-V has a term for dispersion.", "search": "At each distance r²SCAN searched the spins and the numbers of filled σ, π, δ and φ orbitals, in the like double-zeta basis, with real orbitals and the symmetry C2v. It moved one electron at a time, tried the neighbouring distances' configurations and orbitals, and tried opposite spins on the two atoms. The other methods ranked up to twelve of its configurations within 2 eV of its lowest, in that basis. Its own lowest few and each of theirs were then run in the triple-zeta basis, where each method gives its lowest. They all start from r²SCAN's orbitals, so they can miss a state that it puts higher or lacks, as where Hartree–Fock would part the two spins further, or slide into another of the same symmetry. No solution's stability was tested, so one may be a saddle point, and too high. For each free atom, up to eight within 2 eV were run in every method. A d-block atom was also run from every high-spin filling of its s and d orbitals, and of their hybrids. Under about 100 eV, Hartree–Fock then made a like search of its own for the pair, and gives the lower of its two results. MP2 and CCSD(T) weren't run on that search's states.", "correlated_methods": "CCSD(T) is unrestricted MP2 in the triple-zeta basis, plus the difference between CCSD(T) and MP2 in the double-zeta one, without its highest empty orbitals. For the pair it's the lowest over the configurations that are lowest in r²SCAN, ωB97M-V or MP2. A run with an amplitude over 0.6 has broken down, and isn't counted, for the pair or for an atom. CCSD(T) also needs the same Hartree–Fock determinant in both bases. So under 100 eV it isn't given where a jump in the difference between their MP2 correlation energies suggests otherwise, as at about 0.2% of points. MP2 and CCSD(T) correlate the outer 18 of the 132 electrons, and are given only at distances where a gap still lies between those and the rest. In MP2 tests of four heavy pairs that freeze shallow shells, that raised the repulsion by up to 4% at 20 to 110 eV, and by up to 16% at a few eV.", "formulas": "ZBL, Kr–C and Molière aren't calculations of this pair. They're the general screened Coulomb formulas that simulators of sputtering and implantation use, with the last two on Firsov's screening length, as in SDTrimSP's manual (Mutzke et al., report IPP 2019-02).", "numerical_checks": "A sample of 89 pairs was searched again, about twice as widely. Atoms with open d shells are the hardest to search, and there is one such atom in 39 of those pairs, and two in 14. Of the sample's 1845 distances, the second search was over 0.05 eV lower at 5 (at worst by 0.08 eV, for Mg–La at 2.2 Å, or 4% of its energy of 2.11 eV), and the first at 4 (at worst by 0.12 eV, for Br–Zr at 2 Å, or 7.1% of its energy of -1.67 eV). At 24 test geometries of 12 pairs, a much finer grid, exact integrals on the same density, and dropping fewer nearly dependent functions each moved r²SCAN's repulsion by at most 0.004 eV, and at most 0.7%.", "lab_check": "This sort of pair hasn't been checked against measurements, which we have only for pairs of noble gases. Pairs of noble gases missed our check against 26 curves of 14 pairs, which were fitted to the scattering of fast beams between 1954 and 1974, and mostly come from one review (Leonas, Sov. Phys. Usp. 15, 266 (1973)). At the middles of those curves, from 0.4 to 78 eV, r²SCAN's closest approach is off by a mean 5.4% (the mark was 5%, the signed mean is +3.7% and the worst 13%), CCSD(T)'s by 5.4% and the ZBL formula's by 9.7%. In its changes between pairs, of a mean 0.61 Å, r²SCAN is off by 21% (the mark was a third), with the right sign in 219 of the 222 over 0.1 Å.", "doubts": ["All the methods lack spin–orbit coupling, which is strong in Pt. In rough tests of six pairs with W, Pt, Pb or Bi (smeared r²SCAN without spin, in the double-zeta basis), it raised the repulsion by 8 to 48% at 2 to 5 eV, and moved it by up to 5% near 35 eV, and by at most 0.6% over 200 eV. So the last few eV are probably too low, and the free atom's spin needn't be the real one's."], "free_atoms_in_r²SCAN": {"Xe": {"spin": 0, "highest_filled_level_eV": -8.59}, "Pt": {"spin": 2, "highest_filled_level_eV": -5.54}}, "energies_eV": [{"distance_Å": 0.4, "r²SCAN": 8905.3, "LDA": 8883.1, "PBE0": 8899.9, "ωB97M-V": 8904.7, "Hartree–Fock": 8915.0, "ZBL": 9928.4, "Kr–C": 8561.8, "Molière": 10428.2}, {"distance_Å": 0.45, "r²SCAN": 6214.8, "LDA": 6196.4, "PBE0": 6211.2, "ωB97M-V": 6215.3, "Hartree–Fock": 6225.4, "MP2": 6222.0, "CCSD(T)": 6222.6, "ZBL": 6982.6, "Kr–C": 5939.9, "Molière": 7513.3}, {"distance_Å": 0.5, "r²SCAN": 4494.5, "LDA": 4478.6, "PBE0": 4492.1, "ωB97M-V": 4495.9, "Hartree–Fock": 4507.3, "MP2": 4503.4, "CCSD(T)": 4504.1, "ZBL": 5024.1, "Kr–C": 4215.3, "Molière": 5493.9}, {"distance_Å": 0.6, "r²SCAN": 2513.0, "LDA": 2499.7, "PBE0": 2511.9, "ωB97M-V": 2515.2, "Hartree–Fock": 2528.9, "MP2": 2524.0, "CCSD(T)": 2524.7, "ZBL": 2741.9, "Kr–C": 2239.0, "Molière": 3032.3}, {"distance_Å": 0.7, "r²SCAN": 1454.1, "LDA": 1443.6, "PBE0": 1454.0, "ωB97M-V": 1456.7, "Hartree–Fock": 1470.5, "MP2": 1462.0, "CCSD(T)": 1464.3, "ZBL": 1577.8, "Kr–C": 1254.0, "Molière": 1724.3}, {"distance_Å": 0.8, "r²SCAN": 872.3, "LDA": 864.2, "PBE0": 872.4, "ωB97M-V": 874.3, "Hartree–Fock": 884.6, "MP2": 878.8, "CCSD(T)": 880.4, "ZBL": 944.7, "Kr–C": 729.1, "Molière": 1001.5}, {"distance_Å": 0.9, "r²SCAN": 544.4, "LDA": 537.6, "PBE0": 544.6, "ωB97M-V": 546.2, "Hartree–Fock": 554.6, "MP2": 549.8, "ZBL": 583.9, "Kr–C": 435.3, "Molière": 590.9}, {"distance_Å": 1.0, "r²SCAN": 344.2, "LDA": 338.5, "PBE0": 344.4, "ωB97M-V": 345.8, "Hartree–Fock": 353.8, "MP2": 347.6, "CCSD(T)": 349.3, "ZBL": 370.8, "Kr–C": 265.0, "Molière": 353.1}, {"distance_Å": 1.1, "r²SCAN": 218.4, "LDA": 213.8, "PBE0": 218.5, "ωB97M-V": 219.6, "Hartree–Fock": 225.9, "MP2": 220.6, "CCSD(T)": 221.9, "ZBL": 241.1, "Kr–C": 163.7, "Molière": 213.1}, {"distance_Å": 1.2, "r²SCAN": 139.1, "LDA": 135.4, "PBE0": 139.2, "ωB97M-V": 140.0, "Hartree–Fock": 144.9, "MP2": 140.2, "CCSD(T)": 141.4, "ZBL": 160.2, "Kr–C": 102.2, "Molière": 129.7}, {"distance_Å": 1.3, "r²SCAN": 88.85, "LDA": 85.86, "PBE0": 88.98, "ωB97M-V": 89.66, "Hartree–Fock": 93.68, "MP2": 89.32, "CCSD(T)": 90.42, "ZBL": 108.5, "Kr–C": 64.36, "Molière": 79.47}, {"distance_Å": 1.4, "r²SCAN": 56.8, "LDA": 54.28, "PBE0": 56.94, "ωB97M-V": 57.51, "Hartree–Fock": 60.96, "MP2": 56.83, "CCSD(T)": 57.86, "ZBL": 74.81, "Kr–C": 40.82, "Molière": 48.99}, {"distance_Å": 1.5, "r²SCAN": 36.11, "LDA": 33.93, "PBE0": 36.25, "ωB97M-V": 36.74, "Hartree–Fock": 39.82, "MP2": 35.88, "CCSD(T)": 36.85, "ZBL": 52.39, "Kr–C": 26.04, "Molière": 30.36}, {"distance_Å": 1.6, "r²SCAN": 22.63, "LDA": 20.72, "PBE0": 22.78, "ωB97M-V": 23.2, "Hartree–Fock": 26.02, "MP2": 22.25, "CCSD(T)": 23.16, "ZBL": 37.2, "Kr–C": 16.69, "Molière": 18.89}, {"distance_Å": 1.8, "r²SCAN": 8.097, "LDA": 6.561, "PBE0": 8.241, "ωB97M-V": 8.534, "Hartree–Fock": 10.98, "MP2": 7.606, "CCSD(T)": 8.378, "ZBL": 19.45, "Kr–C": 6.94, "Molière": 7.403}, {"distance_Å": 2.0, "r²SCAN": 2.134, "LDA": 0.851, "PBE0": 2.254, "ωB97M-V": 2.422, "Hartree–Fock": 4.59, "MP2": 1.624, "CCSD(T)": 2.249, "ZBL": 10.56, "Kr–C": 2.923, "Molière": 2.936}, {"distance_Å": 2.2, "r²SCAN": -0.003, "LDA": -1.112, "PBE0": 0.076, "ωB97M-V": 0.124, "Hartree–Fock": 2.065, "MP2": -0.505, "CCSD(T)": -0.022, "ZBL": 5.901, "Kr–C": 1.243, "Molière": 1.177}, {"distance_Å": 2.4, "r²SCAN": -0.504, "LDA": -1.487, "PBE0": -0.477, "ωB97M-V": -0.535, "Hartree–Fock": 1.204, "MP2": -0.99, "CCSD(T)": -0.636, "ZBL": 3.367, "Kr–C": 0.533, "Molière": 0.475}], "closest_approach": {"about": "The turning point of a head-on collision with that energy in the centre-of-mass frame, by interpolating each method's energies.", "values": [{"energy_eV": 1, "distance_Å": {"r²SCAN": 2.075, "LDA": 1.991, "PBE0": 2.084, "ωB97M-V": 2.095, "MP2": 2.039, "CCSD(T)": 2.081, "ZBL": 2.851, "Kr–C": 2.251, "Molière": 2.236}, "formulas'_errors_in_%_of_r²SCAN's_distance": {"ZBL": 37.4, "Kr–C": 8.5, "Molière": 7.7}, "of_the_methods_but_Hartree–Fock": {"spread_in_%_of_r²SCAN's_distance": 5.0, "against_ZBL": "all stop the atoms closer together"}}, {"energy_eV": 3, "distance_Å": {"r²SCAN": 1.955, "LDA": 1.899, "PBE0": 1.961, "ωB97M-V": 1.97, "Hartree–Fock": 2.1, "MP2": 1.933, "CCSD(T)": 1.962, "ZBL": 2.442, "Kr–C": 1.994, "Molière": 1.995}, "formulas'_errors_in_%_of_r²SCAN's_distance": {"ZBL": 24.9, "Kr–C": 2.0, "Molière": 2.0}, "of_the_methods_but_Hartree–Fock": {"spread_in_%_of_r²SCAN's_distance": 3.6, "against_ZBL": "all stop the atoms closer together"}}, {"energy_eV": 10, "distance_Å": {"r²SCAN": 1.762, "LDA": 1.732, "PBE0": 1.764, "ωB97M-V": 1.77, "Hartree–Fock": 1.821, "MP2": 1.753, "CCSD(T)": 1.767, "ZBL": 2.018, "Kr–C": 1.716, "Molière": 1.735}, "formulas'_errors_in_%_of_r²SCAN's_distance": {"ZBL": 14.6, "Kr–C": -2.6, "Molière": -1.5}, "of_the_methods_but_Hartree–Fock": {"spread_in_%_of_r²SCAN's_distance": 2.2, "against_ZBL": "all stop the atoms closer together"}}, {"energy_eV": 30, "distance_Å": {"r²SCAN": 1.54, "LDA": 1.526, "PBE0": 1.541, "ωB97M-V": 1.545, "Hartree–Fock": 1.567, "MP2": 1.538, "CCSD(T)": 1.545, "ZBL": 1.665, "Kr–C": 1.468, "Molière": 1.502}, "formulas'_errors_in_%_of_r²SCAN's_distance": {"ZBL": 8.1, "Kr–C": -4.7, "Molière": -2.5}, "of_the_methods_but_Hartree–Fock": {"spread_in_%_of_r²SCAN's_distance": 1.3, "against_ZBL": "all stop the atoms closer together"}}, {"energy_eV": 100, "distance_Å": {"r²SCAN": 1.274, "LDA": 1.267, "PBE0": 1.274, "ωB97M-V": 1.275, "Hartree–Fock": 1.285, "MP2": 1.275, "CCSD(T)": 1.277, "ZBL": 1.322, "Kr–C": 1.205, "Molière": 1.253}, "formulas'_errors_in_%_of_r²SCAN's_distance": {"ZBL": 3.8, "Kr–C": -5.4, "Molière": -1.6}, "of_the_methods_but_Hartree–Fock": {"spread_in_%_of_r²SCAN's_distance": 0.9, "against_ZBL": "all stop the atoms closer together"}}, {"energy_eV": 300, "distance_Å": {"r²SCAN": 1.03, "LDA": 1.026, "PBE0": 1.03, "ωB97M-V": 1.031, "Hartree–Fock": 1.037, "MP2": 1.032, "CCSD(T)": 1.034, "ZBL": 1.049, "Kr–C": 0.975, "Molière": 1.032}, "formulas'_errors_in_%_of_r²SCAN's_distance": {"ZBL": 1.8, "Kr–C": -5.4, "Molière": 0.2}, "of_the_methods_but_Hartree–Fock": {"spread_in_%_of_r²SCAN's_distance": 0.7, "against_ZBL": "all stop the atoms closer together"}}, {"energy_eV": 1000, "distance_Å": {"r²SCAN": 0.772, "LDA": 0.771, "PBE0": 0.772, "ωB97M-V": 0.773, "Hartree–Fock": 0.775, "MP2": 0.774, "CCSD(T)": 0.774, "ZBL": 0.789, "Kr–C": 0.741, "Molière": 0.8}, "formulas'_errors_in_%_of_r²SCAN's_distance": {"ZBL": 2.1, "Kr–C": -4.1, "Molière": 3.6}, "of_the_methods_but_Hartree–Fock": {"spread_in_%_of_r²SCAN's_distance": 0.5, "against_ZBL": "all stop the atoms closer together"}}, {"energy_eV": 3000, "distance_Å": {"r²SCAN": 0.569, "LDA": 0.568, "PBE0": 0.568, "ωB97M-V": 0.569, "Hartree–Fock": 0.569, "MP2": 0.569, "CCSD(T)": 0.569, "ZBL": 0.585, "Kr–C": 0.553, "Molière": 0.602}, "formulas'_errors_in_%_of_r²SCAN's_distance": {"ZBL": 2.8, "Kr–C": -2.8, "Molière": 5.9}, "of_the_methods_but_Hartree–Fock": {"spread_in_%_of_r²SCAN's_distance": 0.3, "against_ZBL": "all stop the atoms closer together"}}]}, "momentum_transfer_cross_section": {"about": "The classical scattering integral of 1 − cos θ over the impact area, at that energy in the centre-of-mass frame, by our own quadrature. A calculated curve counts only where it's positive, so the pair's attraction is left out. The nuclear stopping is the energy that the moving atom loses to one at rest, integrated over the impact area, and so is that area times half its loss in a head-on collision. It's for the elements' mean masses, and leaves out electronic stopping.", "values": [{"energy_eV": 100, "area_Å²": {"r²SCAN": 5.76, "LDA": 5.69, "PBE0": 5.76, "ωB97M-V": 5.77, "MP2": 5.77, "CCSD(T)": 5.79, "ZBL": 6.28, "Kr–C": 5.13, "Molière": 5.48}, "formulas'_errors_in_%_of_r²SCAN's_area": {"ZBL": 9.2, "Kr–C": -10.9, "Molière": -4.8}, "nuclear_stopping": {"Xe on Pt": {"energy_in_the_laboratory_eV": 167, "eV_Å²": {"r²SCAN": 463.0, "ZBL": 505.0}}, "Pt on Xe": {"energy_in_the_laboratory_eV": 249, "eV_Å²": {"r²SCAN": 688.0, "ZBL": 751.0}}}}, {"energy_eV": 300, "area_Å²": {"r²SCAN": 3.86, "LDA": 3.83, "PBE0": 3.86, "ωB97M-V": 3.87, "MP2": 3.88, "CCSD(T)": 3.89, "ZBL": 4.02, "Kr–C": 3.44, "Molière": 3.8}, "formulas'_errors_in_%_of_r²SCAN's_area": {"ZBL": 4.0, "Kr–C": -11.0, "Molière": -1.6}, "nuclear_stopping": {"Xe on Pt": {"energy_in_the_laboratory_eV": 502, "eV_Å²": {"r²SCAN": 932.0, "ZBL": 970.0}}, "Pt on Xe": {"energy_in_the_laboratory_eV": 746, "eV_Å²": {"r²SCAN": 1390.0, "ZBL": 1440.0}}}}, {"energy_eV": 1000, "area_Å²": {"r²SCAN": 2.26, "LDA": 2.25, "PBE0": 2.26, "ωB97M-V": 2.27, "MP2": 2.28, "CCSD(T)": 2.27, "ZBL": 2.33, "Kr–C": 2.05, "Molière": 2.36}, "formulas'_errors_in_%_of_r²SCAN's_area": {"ZBL": 3.0, "Kr–C": -9.3, "Molière": 4.4}, "nuclear_stopping": {"Xe on Pt": {"energy_in_the_laboratory_eV": 1673, "eV_Å²": {"r²SCAN": 1820.0, "ZBL": 1880.0}}, "Pt on Xe": {"energy_in_the_laboratory_eV": 2486, "eV_Å²": {"r²SCAN": 2710.0, "ZBL": 2790.0}}}}, {"energy_eV": 3000, "area_Å²": {"r²SCAN": 1.27, "LDA": 1.27, "PBE0": 1.27, "ωB97M-V": 1.27, "MP2": 1.27, "CCSD(T)": 1.27, "ZBL": 1.33, "Kr–C": 1.18, "Molière": 1.4}, "formulas'_errors_in_%_of_r²SCAN's_area": {"ZBL": 4.5, "Kr–C": -6.9, "Molière": 10.1}, "nuclear_stopping": {"Xe on Pt": {"energy_in_the_laboratory_eV": 5019, "eV_Å²": {"r²SCAN": 3060.0, "ZBL": 3200.0}}, "Pt on Xe": {"energy_in_the_laboratory_eV": 7458, "eV_Å²": {"r²SCAN": 4550.0, "ZBL": 4760.0}}}}]}, "electronic_states": {"about": "In r²SCAN. The screening is the energy as a share of the bare nuclei's repulsion. The spin is the excess of electrons with one spin over those with the other, or 2S. Where S² is well over S(S + 1), the determinant mixes several spin states, and its spin needn't be the true ground state's. Other methods' spins are given where their lowest configuration's differs. A dipole is positive if the second atom's end is. The next configuration's energy is over the lowest's, and is given only where one that was run lies within 1 eV. It has to differ in its numbers of σ, π, δ or φ electrons, or of doubly filled orbitals.", "values": [{"distance_Å": 0.4, "screening": 0.0587, "electrons": "46 σ, 54 π, 24 δ, 8 φ", "spin": 2, "S²": 2.01, "highest_filled_level_eV": -4.25, "dipole_D": -3.66, "starts_tried": 13}, {"distance_Å": 0.45, "screening": 0.0461, "electrons": "46 σ, 54 π, 24 δ, 8 φ", "spin": 2, "S²": 2.0, "highest_filled_level_eV": -3.42, "dipole_D": -4.55, "next_configuration_eV": 0.44, "starts_tried": 16}, {"distance_Å": 0.5, "screening": 0.0371, "electrons": "46 σ, 53 π, 25 δ, 8 φ", "spin": 2, "S²": 2.01, "highest_filled_level_eV": -3.13, "dipole_D": -1.63, "next_configuration_eV": 0.46, "starts_tried": 23}, {"distance_Å": 0.6, "screening": 0.0249, "electrons": "46 σ, 53 π, 25 δ, 8 φ", "spin": 2, "S²": 2.04, "highest_filled_level_eV": -3.16, "dipole_D": -1.99, "spin_in_other_methods": {"Hartree–Fock": 4}, "next_configuration_eV": 0.48, "starts_tried": 23}, {"distance_Å": 0.7, "screening": 0.0168, "electrons": "46 σ, 56 π, 26 δ, 4 φ", "spin": 0, "S²": 1.01, "highest_filled_level_eV": -3.38, "dipole_D": -2.59, "spin_in_other_methods": {"LDA": 2, "PBE0": 2, "ωB97M-V": 2, "Hartree–Fock": 2, "MP2": 2, "CCSD(T)": 2}, "next_configuration_eV": 0.56, "starts_tried": 22}, {"distance_Å": 0.8, "screening": 0.0115, "electrons": "46 σ, 57 π, 25 δ, 4 φ", "spin": 2, "S²": 2.0, "highest_filled_level_eV": -2.1, "dipole_D": 0.52, "next_configuration_eV": 0.05, "starts_tried": 23}, {"distance_Å": 0.9, "screening": 0.00808, "electrons": "48 σ, 56 π, 24 δ, 4 φ", "spin": 2, "S²": 2.0, "highest_filled_level_eV": -2.16, "dipole_D": -0.51, "next_configuration_eV": 0.59, "starts_tried": 16}, {"distance_Å": 1.0, "screening": 0.00568, "electrons": "48 σ, 56 π, 24 δ, 4 φ", "spin": 0, "S²": 0.0, "highest_filled_level_eV": -2.77, "dipole_D": -1.61, "spin_in_other_methods": {"Hartree–Fock": 2}, "starts_tried": 10}, {"distance_Å": 1.1, "screening": 0.00396, "electrons": "48 σ, 56 π, 24 δ, 4 φ", "spin": 0, "S²": 0.0, "highest_filled_level_eV": -4.43, "dipole_D": -1.36, "starts_tried": 7}, {"distance_Å": 1.2, "screening": 0.00275, "electrons": "48 σ, 56 π, 24 δ, 4 φ", "spin": 0, "S²": 0.0, "highest_filled_level_eV": -6.14, "dipole_D": -0.36, "starts_tried": 5}, {"distance_Å": 1.3, "screening": 0.0019, "electrons": "48 σ, 56 π, 24 δ, 4 φ", "spin": 0, "S²": 0.0, "highest_filled_level_eV": -6.28, "dipole_D": 0.4, "starts_tried": 5}, {"distance_Å": 1.4, "screening": 0.00131, "electrons": "48 σ, 56 π, 24 δ, 4 φ", "spin": 0, "S²": 0.0, "highest_filled_level_eV": -6.04, "dipole_D": 0.82, "starts_tried": 5}, {"distance_Å": 1.5, "screening": 0.000893, "electrons": "48 σ, 56 π, 24 δ, 4 φ", "spin": 0, "S²": 0.0, "highest_filled_level_eV": -5.91, "dipole_D": 0.99, "starts_tried": 6}, {"distance_Å": 1.6, "screening": 0.000597, "electrons": "48 σ, 56 π, 24 δ, 4 φ", "spin": 0, "S²": 0.0, "highest_filled_level_eV": -5.83, "dipole_D": 0.96, "starts_tried": 6}, {"distance_Å": 1.8, "screening": 0.00024, "electrons": "48 σ, 56 π, 24 δ, 4 φ", "spin": 0, "S²": 0.0, "highest_filled_level_eV": -5.76, "dipole_D": 0.55, "starts_tried": 11}, {"distance_Å": 2.0, "screening": 7.04e-05, "electrons": "48 σ, 56 π, 24 δ, 4 φ", "spin": 0, "S²": 0.0, "highest_filled_level_eV": -5.55, "dipole_D": -0.07, "starts_tried": 12}, {"distance_Å": 2.2, "screening": -9.53e-08, "electrons": "48 σ, 56 π, 24 δ, 4 φ", "spin": 0, "S²": 0.0, "highest_filled_level_eV": -5.01, "dipole_D": -0.66, "starts_tried": 12}, {"distance_Å": 2.4, "screening": -1.99e-05, "electrons": "48 σ, 56 π, 24 δ, 4 φ", "spin": 0, "S²": 0.0, "highest_filled_level_eV": -4.65, "dipole_D": -1.08, "next_configuration_eV": 0.85, "starts_tried": 12}]}, "convergence_with_the_basis": [{"distance_Å": 0.6, "r²SCAN_eV": {"double_zeta": 2558.8, "triple_zeta": 2513.0, "quadruple_zeta": 2500.2}, "triple_over_quadruple_in_%": 0.5}, {"distance_Å": 1.0, "r²SCAN_eV": {"double_zeta": 350.2, "triple_zeta": 344.2, "quadruple_zeta": 342.2}, "triple_over_quadruple_in_%": 0.6}, {"distance_Å": 1.5, "r²SCAN_eV": {"double_zeta": 37.05, "triple_zeta": 36.11, "quadruple_zeta": 35.79}, "triple_over_quadruple_in_%": 0.9}, {"distance_Å": 2.0, "r²SCAN_eV": {"double_zeta": 2.25, "triple_zeta": 2.134, "quadruple_zeta": 2.063}, "triple_over_quadruple_in_%": 3.4}], "against_VASP": {"about": "How close VASP's PAW files can come. These are other runs than those above: r²SCAN without spin and with Fermi smearing of 0.3 eV, for the pair and its atoms, so that both codes treat spin and occupations alike. The values are free energies. VASP had its PBE-made files, a cubic box of 11 Å and the stated cutoff. Its error is against PySCF with all electrons, and includes those of its frozen cores, its overlapping spheres, its cutoff and its box, and that of PySCF's basis. The box's reached 3.5% in tests with Cs, at 3 eV. VASP's error is given as a percentage only where the all-electron repulsion is over 3 eV. A null is a run that didn't converge or finish, as VASP's may not where its spheres overlap far.", "values": [{"distance_Å": 1.1, "all_electrons_eV": 218.6, "VASP_eV": {"Xe and Pt at 400 eV": 207.1, "Xe and Pt_pv at 400 eV": 256.5, "Xe_sv_GW and Pt_sv_GW at 900 eV": 249.1}, "error_in_%": {"Xe and Pt at 400 eV": -5.3, "Xe and Pt_pv at 400 eV": 17.4, "Xe_sv_GW and Pt_sv_GW at 900 eV": 13.9}}, {"distance_Å": 1.2, "all_electrons_eV": 139.3, "VASP_eV": {"Xe and Pt at 400 eV": 145.0, "Xe and Pt_pv at 400 eV": 172.4, "Xe_sv_GW and Pt_sv_GW at 900 eV": 155.9}, "error_in_%": {"Xe and Pt at 400 eV": 4.1, "Xe and Pt_pv at 400 eV": 23.7, "Xe_sv_GW and Pt_sv_GW at 900 eV": 11.9}}, {"distance_Å": 1.3, "all_electrons_eV": 89.08, "VASP_eV": {"Xe and Pt at 400 eV": 99.54, "Xe and Pt_pv at 400 eV": 114.2, "Xe_sv_GW and Pt_sv_GW at 900 eV": 97.97}, "error_in_%": {"Xe and Pt at 400 eV": 11.7, "Xe and Pt_pv at 400 eV": 28.2, "Xe_sv_GW and Pt_sv_GW at 900 eV": 10.0}}, {"distance_Å": 1.4, "all_electrons_eV": 57.03, "VASP_eV": {"Xe and Pt at 400 eV": 66.92, "Xe and Pt_pv at 400 eV": 74.4, "Xe_sv_GW and Pt_sv_GW at 900 eV": 61.35}, "error_in_%": {"Xe and Pt at 400 eV": 17.3, "Xe and Pt_pv at 400 eV": 30.5, "Xe_sv_GW and Pt_sv_GW at 900 eV": 7.6}}, {"distance_Å": 1.5, "all_electrons_eV": 36.34, "VASP_eV": {"Xe and Pt at 400 eV": 44.01, "Xe and Pt_pv at 400 eV": 47.56, "Xe_sv_GW and Pt_sv_GW at 900 eV": 38.17}, "error_in_%": {"Xe and Pt at 400 eV": 21.1, "Xe and Pt_pv at 400 eV": 30.9, "Xe_sv_GW and Pt_sv_GW at 900 eV": 5.0}}, {"distance_Å": 1.6, "all_electrons_eV": 22.86, "VASP_eV": {"Xe and Pt at 400 eV": 28.26, "Xe and Pt_pv at 400 eV": 29.78, "Xe_sv_GW and Pt_sv_GW at 900 eV": 23.54}, "error_in_%": {"Xe and Pt at 400 eV": 23.6, "Xe and Pt_pv at 400 eV": 30.3, "Xe_sv_GW and Pt_sv_GW at 900 eV": 3.0}}, {"distance_Å": 1.8, "all_electrons_eV": 8.321, "VASP_eV": {"Xe and Pt at 400 eV": 10.68, "Xe and Pt_pv at 400 eV": 10.87, "Xe_sv_GW and Pt_sv_GW at 900 eV": 8.343}, "error_in_%": {"Xe and Pt at 400 eV": 28.3, "Xe and Pt_pv at 400 eV": 30.6, "Xe_sv_GW and Pt_sv_GW at 900 eV": 0.3}}, {"distance_Å": 2.0, "all_electrons_eV": 2.344, "VASP_eV": {"Xe and Pt at 400 eV": 3.373, "Xe and Pt_pv at 400 eV": 3.364, "Xe_sv_GW and Pt_sv_GW at 900 eV": 2.312}}, {"distance_Å": 2.2, "all_electrons_eV": 0.161, "VASP_eV": {"Xe and Pt at 400 eV": 0.645, "Xe and Pt_pv at 400 eV": 0.617, "Xe_sv_GW and Pt_sv_GW at 900 eV": 0.141}}, {"distance_Å": 2.4, "all_electrons_eV": -0.443, "VASP_eV": {"Xe and Pt at 400 eV": -0.212, "Xe and Pt_pv at 400 eV": -0.227, "Xe_sv_GW and Pt_sv_GW at 900 eV": -0.455}}]}, "run_times": ["a free atom's levels in PySCF, in r²SCAN and then Hartree–Fock, to choose its frozen core, 2 runs (1 atoms): 4 to 10 s each on 16 vCPUs (AMD EPYC).", "all-electron runs of a free atom in PySCF: a search of its configurations in r²SCAN, and then LDA, PBE0, ωB97M-V, Hartree–Fock, MP2 and CCSD(T), 2 runs (1 atoms): 23 to 421 s each on 16 vCPUs (AMD EPYC).", "all-electron runs of the pair at each distance in PySCF: a search of its configurations in r²SCAN, and then LDA, PBE0, ωB97M-V, Hartree–Fock, MP2 and CCSD(T) (2 atoms): 7,326 s on 32 vCPUs (AMD EPYC).", "a search of the pair's configurations, in all-electron Hartree–Fock in PySCF (2 atoms): 2,046 s on 32 vCPUs (AMD EPYC).", "all-electron runs of a free atom in PySCF, from each high-spin filling of its s and d orbitals: r²SCAN, LDA, PBE0, ωB97M-V, Hartree–Fock, MP2 and CCSD(T) (1 atoms): 360 s on 16 vCPUs (AMD EPYC).", "all-electron r²SCAN single points without spin in PySCF, of the pair and its atoms (2 atoms): 444 s on 16 vCPUs (AMD EPYC)."]}